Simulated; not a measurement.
{"formula": "Ce2Ru2Al", "space_group": "Cmce", "property": "magnetic moments under pressure", "method": {"name": "r²SCAN, from cells of slightly less and more volume with the shape and atoms relaxed, at 0 K", "program": "dft", "known_error": "In our tests of r²SCAN on three strongly magnetic metals, the net moment's fall with pressure was within 12% of the measured one in two of them, but three times too small in YFe₂, and in 29 crystals whose d ln m/d ln V was 1 or more, another meta-GGA found no magnetic order in half, and typically differed by a factor of two in the rest."}, "notes": ["The remaining notes are on the crystal's structure and ground state.", "r²SCAN leaves the 4f electron of trivalent Ce at the Fermi level, which can make an insulator a metal. A partly filled 4f shell has several states in r²SCAN, and a calculation can end in one that is up to 0.1 eV per atom above the lowest."], "caution": "Some of these results are doubtful; see the notes after them.", "structure": {"cell": {"a": 5.882, "b": 10.481, "c": 6.644}, "sites": [["Ce", "8f", 0, 0.1583, 0.4292], ["Ru", "8e", 0.25, 0.378, 0.25], ["Al", "4a", 0, 0, 0]], "relaxed_in": "r²SCAN", "starting_structure": "a calculated one from the Materials Project"}, "values": {"log_moment_slope_with_log_volume": null, "hydrostatic_bulk_modulus_GPa": 84.1}, "ground_state": {"method": "r²SCAN", "program": "dft", "energy_above_hull_meV_per_atom": 67, "magnetic_order": "ferromagnetic", "kind_of_order_is_decided_in_this_method": false}, "notes_on_the_results": {"notes": ["With 2% less and more volume (steps of 0.02 in ln V), and the shape and atoms relaxed, in the same magnetic order, the pressure changes by +1.74 and −1.62 GPa, which is a bulk modulus of 84.1 GPa. Each 1% of volume changes a by 0.20%, b by 0.75% and c by 0.05%.", "The moments are lost when squeezed, so no slope is given. From the squeezed cell to the stretched one, the integral of the spin density's size is 0.000, 0.122 and 0.165 μB per atom.", "A small strain leads to a lower energy, so the structure may be unstable, and these results are for it with its symmetry kept.", "The remaining notes are on the crystal's structure and ground state.", "The magnetic order is undecided, since the lowest states are too close to rank with confidence. DFT often gives a metal weak moments that the real one lacks, so this one's may not be real."]}, "run_times": {"this_property": ["r²SCAN relaxation in a fixed cell, 7 runs (10 atoms, 480 k-points, spin-polarised): from 2.1 min (1 step) to 4.7 min (5 steps) on 16 vCPUs (AMD EPYC), summing to 25 min."]}}